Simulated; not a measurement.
{"formula": "BaLaCuTeSe2", "space_group": "Cmcm", "property": "phonon spectrum", "method": {"name": "harmonic phonons by finite displacements in r²SCAN+rVV10", "program": "Our DFT code for the forces and phonopy 4.13 for the interpolation, with our own scripts for the force constants and sums", "known_error": "In our tests of r²SCAN, 11 of 136 crystals with a measured structure had an imaginary mode, and in 7 crystals whose lowest mode was at 20i to 73i cm⁻¹, VASP's lay within 9 cm⁻¹ of it."}, "notes": ["The force constants are from frozen waves at 12 distinct wavevectors, on a superlattice that is at least 17 Å across.", "The LO–TO splitting is from Born charges and ε∞ found by perturbation theory in our DFT code with r²SCAN.", "The optical frequencies at Γ are without the shift of the longitudinal modes.", "The zone's boundary is listed only where a wave doubles the cell.", "The dispersion's lines are in the reciprocal axes of the conventional cell, and run from Γ up to the wave that doubles the primitive cell. A point with * is interpolated, which is least sure for the lowest branches, and can make a real mode imaginary. At ζ = 0 the longitudinal modes have their shift for that direction.", "A negative frequency is an imaginary one.", "Wavevectors q are in the reciprocal axes of the conventional cell. After ≡ comes the shortest equivalent one.", "The values leave out spin–orbit coupling.", "The remaining notes are on the crystal's structure and ground state.", "r²SCAN+rVV10 puts Cu's and Ag's filled d levels too high, so such a compound's gap is typically 0.6 to 1.1 eV too narrow, and can close."], "caution": "Some of these results are doubtful; see the notes after them.", "values": {"has_imaginary_modes": true, "most_imaginary_frequency_cm-1": -23, "most_imaginary_at": "q = (1, 0, 0) ≡ (0, 1, 0)", "highest_frequency_cm-1": 194, "optical_frequencies_at_gamma_cm-1": [28, 46, 50, 53, 54, 64, 72, 80, 80, 84, 88, 92, 97, 102, 115, 126, 126, 129, 130, 132, 133, 135, 137, 140, 144, 153, 156, 158, 159, 163, 164, 167, 182], "highest_longitudinal_frequency_at_gamma_cm-1": 194, "frequencies_at_zone_boundary_cm-1": {"q = (1, 0, 0) ≡ (0, 1, 0)": [-23, 23, 42, 51, 54, 55, 56, 57, 58, 62, 69, 74, 74, 83, 91, 96, 103, 124, 127, 128, 130, 132, 134, 137, 139, 140, 141, 144, 153, 153, 155, 157, 164, 171, 174, 184], "q = (0, 0, 1/2)": [-7, -7, 28, 28, 44, 44, 62, 62, 72, 72, 85, 85, 86, 86, 89, 89, 101, 101, 126, 126, 132, 132, 132, 132, 136, 136, 144, 144, 159, 159, 161, 161, 166, 166, 187, 187], "q = (1, 0, 1/2) ≡ (0, 1, 1/2)": [29, 29, 47, 47, 48, 48, 56, 56, 59, 59, 77, 77, 79, 79, 89, 89, 111, 111, 125, 125, 132, 132, 134, 134, 138, 138, 145, 145, 154, 154, 157, 157, 171, 171, 180, 180], "q = (1/2, 1/2, 0)": [43, 54, 55, 56, 56, 65, 68, 69, 76, 78, 79, 83, 89, 96, 103, 110, 110, 125, 127, 128, 130, 133, 134, 142, 142, 143, 143, 149, 152, 154, 155, 157, 158, 162, 167, 168], "q = (1/2, 1/2, 1/2)": [52, 52, 59, 59, 64, 64, 67, 67, 77, 77, 84, 84, 88, 88, 98, 98, 117, 117, 127, 127, 134, 134, 136, 136, 144, 144, 149, 149, 151, 151, 156, 156, 163, 163, 167, 167]}, "dispersion_cm-1": {"(ζ, 0, 0)": {"ζ = 0": [0, 0, 0, 28, 46, 50, 53, 54, 65, 72, 80, 80, 84, 89, 92, 97, 102, 115, 125, 127, 129, 131, 132, 133, 135, 140, 144, 153, 156, 158, 159, 163, 164, 167, 182, 190], "ζ = 1/2": [43, 54, 55, 56, 58, 66, 67, 68, 76, 76, 78, 86, 88, 96, 103, 106, 118, 121, 125, 130, 131, 134, 134, 140, 143, 143, 143, 149, 152, 154, 155, 157, 158, 161, 167, 168], "ζ = 1": [-23, 23, 42, 51, 54, 55, 56, 57, 58, 62, 69, 74, 74, 83, 91, 96, 103, 124, 127, 128, 130, 132, 134, 137, 139, 140, 141, 144, 153, 153, 155, 157, 164, 171, 174, 184]}, "(0, ζ, 0)": {"ζ = 0": [0, 0, 0, 28, 46, 50, 53, 54, 64, 72, 80, 84, 85, 88, 92, 97, 113, 115, 125, 126, 129, 131, 132, 133, 135, 137, 144, 146, 153, 156, 158, 159, 163, 164, 175, 194], "ζ = 1/2": [-17, 25, 26, 33, 50, 51, 54, 55, 62, 72, 76, 76, 80, 86, 93, 100, 104, 124, 125, 127, 128, 130, 134, 135, 136, 138, 144, 145, 153, 155, 156, 158, 162, 171, 173, 189], "ζ = 1": [-23, 23, 42, 51, 54, 55, 56, 57, 58, 62, 69, 74, 74, 83, 91, 96, 103, 124, 127, 128, 130, 132, 134, 137, 139, 140, 141, 144, 153, 153, 155, 157, 164, 171, 174, 184]}, "(0, 0, ζ)": {"ζ = 0": [0, 0, 0, 30, 46, 50, 53, 54, 64, 78, 80, 80, 84, 88, 92, 99, 102, 115, 125, 126, 129, 131, 132, 133, 135, 137, 140, 149, 156, 158, 159, 163, 163, 167, 182, 193], "ζ = 1/4*": [-10, 15, 17, 30, 39, 50, 58, 60, 63, 78, 80, 82, 84, 88, 90, 100, 101, 106, 126, 126, 130, 131, 132, 133, 136, 137, 141, 148, 157, 158, 160, 162, 164, 167, 183, 191], "ζ = 1/3*": [-11, 13, 19, 35, 36, 49, 59, 63, 64, 77, 82, 83, 85, 87, 89, 98, 100, 103, 126, 126, 131, 131, 132, 133, 136, 137, 142, 146, 158, 158, 160, 161, 165, 167, 184, 190], "ζ = 1/2": [-7, -7, 28, 28, 44, 44, 62, 62, 72, 72, 85, 85, 86, 86, 89, 89, 101, 101, 126, 126, 132, 132, 132, 132, 136, 136, 144, 144, 159, 159, 161, 161, 166, 166, 187, 187]}}, "density_of_states": {"bin_width_cm-1": 10, "percent_of_modes": [0, 1, 1, 2, 5, 7, 7, 7, 6, 6, 4, 2, 7, 11, 10, 13, 6, 2, 1, 0], "percent_imaginary": 0.2}, "mean_frequency_cm-1": null, "zero_point_energy_meV_per_atom": null, "vibrational_entropy_J_per_K_mol_atoms": null, "isochoric_heat_capacity_J_per_K_mol_atoms": null}, "structure": {"cell": {"a": 4.337, "b": 14.332, "c": 11.715}, "sites": [["Ba", "4c", 0, 0.2323, 0.25], ["La", "4a", 0, 0, 0], ["Cu", "4c", 0, 0.5278, 0.25], ["Te", "4c", 0, 0.9188, 0.25], ["Se", "8f", 0, 0.3701, 0.5797]], "relaxed_in": "r²SCAN+rVV10", "starting_structure": "a calculated one from the Open Quantum Materials Database"}, "ground_state": {"method": "r²SCAN+rVV10", "program": "our DFT code", "energy_above_hull_meV_per_atom": 27, "magnetic_order": "none"}, "notes_on_the_results": {"notes": ["There are imaginary modes at 3 of the 12 wavevectors that were calculated. The lowest calculated mode is 23i cm⁻¹ at the zone-boundary point q = (1, 0, 0) ≡ (0, 1, 0). It has 38% of its kinetic energy on Ba, 29% on Se and 19% on La, and moves the atoms mostly along c. Ba moves furthest. So the crystal would probably distort at 0 K, unless zero-point motion prevents it. Heat can make such a structure stable, which harmonic phonons can't show.", "The sums over the modes don't count as values, since they need every mode to be real. With every imaginary mode, which is 0.2% of all, taken as a real one of the same size, the sums over the zone give a mean frequency of 110 cm⁻¹, a zero-point energy of 20.5 meV per atom, and at 298 K an entropy of 43.5 and a heat capacity of 24.3 J/(K·mol of atoms)."]}, "run_times": {"this_property": ["Our DFT code, r²SCAN+rVV10 single point (12 atoms, 96 k-points): 30 s on 4 vCPUs (AMD EPYC).", "Our DFT code, r²SCAN+rVV10 single point, 114 runs: from 16 s (12 atoms, 96 k-points) to 4.2 min (48 atoms, 24 k-points) on 16 vCPUs, summing to 2.9 h.", "Our DFT code, r²SCAN DFPT permittivity and Born charges with their ground state (12 atoms, 80 k-points, further k-points of its own for the field's response): 57 s on 16 vCPUs (AMD EPYC).", "phonopy, phonon spectrum and thermal properties from given force constants (12 atoms): 3 s on 4 vCPUs (AMD EPYC).", "phonopy, phonon density of states from given force constants (12 atoms): 2 s on 4 vCPUs (AMD EPYC).", "phonopy, phonon dispersion from given force constants (12 atoms): 1 s on 4 vCPUs (AMD EPYC).", "Together these used 47 vCPU-hours."]}}